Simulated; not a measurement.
{"formula": "TlSbSe2", "space_group": "P2_1/m", "property": "effective masses", "method": {"name": "r²SCAN+rVV10 without spin–orbit coupling or phonons, as the bare bands' conductivity masses, averaged over each edge's carriers at 300 K", "program": "The DFT code and BoltzTraP2 26.3.1", "known_error": "In our tests against HSE06 with spin–orbit coupling, r²SCAN's mean masses were 8% off for the electrons of 12 semiconductors and 13% off for the holes of nine, which were mostly too light."}, "notes": ["A carrier's mass is the harmonic mean over directions.", "The distance to the next band is the least at one k-point, among the states within 0.1 eV of the edge.", "Spin–orbit coupling on its heavy atoms can change the masses markedly.", "Coordinates of k are in the reciprocal axes of the conventional cell.", "The remaining notes are on the crystal's structure and ground state.", "Without spin–orbit coupling, a narrow gap in r²SCAN+rVV10 of a compound of Sb, Te, Hg or Tl can be too wide as well as too narrow."], "values": {"electron_mass_mₑ": 0.18, "electron_masses_by_direction_mₑ": {"along b": 0.13, "at 4° from a": 0.14, "at 4° from the normal to the ab plane": 0.62}, "electron_density_of_states_mass_mₑ": 0.34, "effective_density_of_conduction_states_at_300_K_per_cm3": 5e+18, "conduction_bottom_at": "near k = (0.27, 0, −0.54)", "distance_to_the_next_conduction_band_eV": 0.45, "hole_mass_mₑ": 0.35, "hole_masses_by_direction_mₑ": {"at 18° from a": 0.2, "along b": 0.37, "at 18° from the normal to the ab plane": 1.2}, "hole_density_of_states_mass_mₑ": 0.68, "effective_density_of_valence_states_at_300_K_per_cm3": 1.4e+19, "valence_top_at": "near k = (0.25, 0, 0.22)", "distance_to_the_next_valence_band_eV": 0.15}, "structure": {"cell": {"a": 9.125, "b": 4.1, "c": 12.734, "beta": 109.8}, "sites": [["Tl", "2e", 0.0551, 0.25, 0.3558], ["Tl", "2e", 0.6862, 0.25, 0.1416], ["Sb", "2e", 0.1876, 0.25, 0.1106], ["Sb", "2e", 0.5818, 0.25, 0.3894], ["Se", "2e", 0.0603, 0.25, 0.8954], ["Se", "2e", 0.2073, 0.25, 0.6067], ["Se", "2e", 0.6065, 0.25, 0.8852], ["Se", "2e", 0.6541, 0.25, 0.6049]], "relaxed_in": "r²SCAN+rVV10", "starting_structure": "a measured one from the Crystallography Open Database"}, "ground_state": {"method": "r²SCAN+rVV10", "program": "dft", "energy_above_hull_meV_per_atom": 0, "magnetic_order": "none"}, "notes_on_the_results": {"notes": ["The remaining notes are on the crystal's structure and ground state.", "The crystal's relaxation began in space group P2_1 with 16 atoms in the primitive cell, and ended within 0.03 Å of the higher symmetry of space group P2_1/m."]}, "run_times": {"this_property": ["r²SCAN+rVV10 single point with band energies, 6 runs (16 atoms, 24 k-points): from 23 s (bands at 39 k-points) to 71 s (bands at 320 k-points) on 16 vCPUs (AMD EPYC), summing to 5.3 min.", "r²SCAN+rVV10 single point with band energies (16 atoms, 24 k-points, bands at 2 k-points): 21 s on 4 vCPUs (AMD EPYC).", "BoltzTraP2, band interpolation and Boltzmann transport (16 atoms, 7 bands, 753 irreducible k-points): 20 s on 4 vCPUs (Intel Xeon).", "Together these used 88 vCPU-minutes."]}}